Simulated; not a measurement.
{"formula": "PbGeS3", "space_group": "P2_1/c", "property": "spin–orbit splittings at the band edges", "method": {"name": "r²SCAN with spin–orbit coupling", "program": "dft", "known_error": "In our tests on 11 semiconductors with no atom heavier than tellurium, r²SCAN's split-off energies were typically 5% under the measured ones (in Carrier and Wei, arXiv:cond-mat/0403409), while its gaps are usually too narrow, and its spin splittings have had only one test against measurement (Sakano et al., arXiv:1205.3005)."}, "notes": ["The bands, and so the gap, were made self-consistent with spin–orbit coupling, with no atom moved.", "The crystal has an inversion, which with time reversal keeps every level twofold, so no band's spins are split.", "Coordinates of k are in the reciprocal axes of the conventional cell.", "The remaining notes are on the crystal's structure and ground state.", "The gap in r²SCAN+rVV10 is typically 20 to 30% too narrow, by our tests."], "caution": "The crystal's structure or ground state is in some doubt; see the notes after the results.", "values": {"r²SCAN_gap_without_the_coupling_eV": 2.15, "r²SCAN_gap_with_the_coupling_eV": 2.11, "valence_top_at": "zone-boundary point k = (0.5, 0, 0)", "conduction_bottom_at": "near k = (0.13, 0, 0)", "valence_spin_splitting_meV": 0, "valence_spin_splitting_coefficient_α_eV_Å": 0, "conduction_spin_splitting_meV": 0, "conduction_spin_splitting_coefficient_α_eV_Å": 0}, "measured": ["Measured: band gap 2.57 eV (monoclinic).", "Measured: band gap 2.4 eV (monoclinic)."], "structure": {"cell": {"a": 7.247, "b": 10.397, "c": 6.853, "beta": 105.4}, "sites": [["Pb", "4e", 0.1389, 0.0809, 0.2805], ["Ge", "4e", 0.3187, 0.7055, 0.4916], ["S", "4e", 0.0573, 0.6785, 0.9135], ["S", "4e", 0.2312, 0.5064, 0.4135], ["S", "4e", 0.4862, 0.2187, 0.6902]], "relaxed_in": "r²SCAN+rVV10", "starting_structure": "a calculated one from the Materials Project"}, "ground_state": {"method": "r²SCAN+rVV10", "program": "dft", "energy_above_hull_meV_per_atom": 0, "magnetic_order": "none"}, "notes_on_the_results": {"notes": ["Without the coupling, the conduction edge at Γ has three levels within 284 meV. With it, the second pair of levels there lies 53 meV higher than the first, and the third 256 meV higher. The closest fit to one threefold level has a split-off energy of 11 meV. That doesn't count as a value, since the fit misses one of the levels by 72 meV.", "Without the coupling, the valence edge isn't a threefold level that lies clear of the other bands, so it gets no split-off energy.", "The remaining notes are on the crystal's structure and ground state.", "Learned potentials relaxed some other structures of this formula and put them higher, and DFT didn't calculate them, so one may still be lower."]}, "run_times": {"this_property": ["r²SCAN single point (20 atoms, 20 k-points): 15 s on 4 vCPUs (AMD EPYC).", "r²SCAN single point (20 atoms, 90 k-points): 17 s on 16 vCPUs (AMD EPYC).", "r²SCAN single point with band energies, 2 runs (20 atoms, 20 k-points): 9 s (bands at 22 k-points) and 15 s (bands at 69 k-points) on 16 vCPUs (AMD EPYC).", "r²SCAN single point with band energies (20 atoms, 20 k-points, bands at 11 k-points): 17 s on 4 vCPUs (AMD EPYC).", "r²SCAN+SOC single point with band energies (20 atoms, 20 k-points, with a search for the band edges over many further k-points): 19 s on 16 vCPUs (AMD EPYC).", "Together these used 18 vCPU-minutes."]}}